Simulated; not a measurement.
{"fragment": "SiBrI", "formula": "SiBrI", "face": "tetragonal MoSi₂(112)", "about": "Part of a network of reactions for the thermal atomic layer deposition of MoSi2 on itself. The slab was cut from the crystal at rev-vdW-DF2's lattice (a = 3.215, c = 7.867 Å), and is 8.3 Å thick, with its lowest 57% of atoms held and Si outermost. In rev-vdW-DF2 it had the lowest surface energy of 19 endings of 9 low-index faces that aren't polar, each in its smallest cell, at chemical potentials midway between those of the film's equilibria with its two neighbouring solids. In rev-vdW-DF2's tests of this slab with Cl, CO and an adatom, a finer k-mesh than the energies' moved an energy of adsorption by up to 0.02 eV (1.8%), a wider cell (where the site was the same) by 0.03 eV (2.3%), and more held layers by 0.09 eV (7.4%), where the percentages are of those energies' mean size. Its outer atoms shift off their symmetric places, in patterns that lie within 0.02 eV a cell of one another. The film is taken to be this form of the crystal, though it may grow in another, or be amorphous.", "method": "Plane-wave PAW DFT. rev-vdW-DF2 made the structures and vibrations, from starts that learned potentials proposed, and r²SCAN+rVV10, optB88-vdW and RPBE are single points on those structures. optB88-vdW is close kin to rev-vdW-DF2, so their agreement shows little, and RPBE has no dispersion, so it binds large fragments too weakly. A star marks what is adsorbed. Each fragment is alone in its cell on a clean face, where a film that grows is crowded and rough. Energies are electronic, with no zero-point energy unless they say so. The slab is Mo24Si60, with its lowest 48 atoms held, in a cell of 1.24 nm² by 25 Å, with a dipole correction. Its k-mesh is 2×2 shifted for structures and 3×3 for energies, which are extrapolated from a Gaussian smearing of 0.2 eV. Each energy had a search for lower electronic states. rev-vdW-DF2's also tested for a magnet, and the other methods have spin only where it found one. Free molecules and solids were relaxed in rev-vdW-DF2 too, in cells and meshes of their own, and each method has one cutoff for them and the slab. Atoms count as bonded within 1.22 times the sum of their covalent radii plus 0.1 Å, and hollows of different stacking aren't told apart. Wavenumbers are with the slab held still, so by the reduced mass the stretch of a bond to one of its atoms is too low, by up to about half where that atom is much the lighter.", "search": "The learned potential PET-MAD relaxed 112 starts, which were made by docking it at random sites. It then tried 64 changes to the lowest. Another learned potential relaxed 144 more starts. DFT relaxed 5 of the proposed structures.", "known_errors": ["Against 9 binding energies of H, O and small molecules on Ru, Rh and Ir, derived from measurements, the mean absolute error was 0.33 eV (29% of the mean size) in rev-vdW-DF2, 0.49 (43%) in r²SCAN+rVV10, 0.33 (29%) in optB88-vdW and 0.29 (25%) in RPBE. In rev-vdW-DF2, all of them were too strong. RPBE's error is mostly that of NH₃ and two alkanes, which it binds too weakly or not at all. In rev-vdW-DF2, 7 differences between them of over 0.2 eV (0.61 on average) were 25% off, and 100% had the right sign. So rev-vdW-DF2 missed our pass mark (0.2 eV and 25%, with differences under 50% off and 85% right in sign). Trends between faces are barely tested. No measured case had a halogen, a precursor or a large ligand, or was on Mo or a compound.", "A random 75 early fragments were searched again, about three times as hard and from another seed. In rev-vdW-DF2 that found a state over 0.1 eV lower (3% of a mean formation energy) in 6 of them, by at most 0.8 eV. The larger ones among them had had about 50 to 65 starts on PET-MAD, where later ones have 112."], "first_starts_that_became_something_else_on_PET-MAD": {"SiI* + Br*": 15, "Br* + I* + Si*": 14, "SiBr* + I*": 12}, "formation_energy_eV": {"reaction": "HBr(g) + SiH4(g) + HI(g) → SiBrI* + 3 H2(g)", "rev-vdW-DF2": -2.47, "r²SCAN+rVV10": -2.55, "optB88-vdW": -2.49, "RPBE": -1.53, "range": "1.02 eV, 45% of their mean size (0.08 eV without RPBE)", "signs": "agree"}, "in_rev-vdW-DF2": {"bonded": "Si to 1 Mo and 1 Si", "bonds_to_the_slab_Å": {"Si2–Si(s)": [2.28], "Si2–Mo(s)": [2.54]}, "own_bonds_Å": {"Br1–Si2": 2.27, "Si2–I3": 2.51}, "bader_charge_e": -0.14, "bader_charges_e": {"Br1": -0.64, "Si2": 0.94, "I3": -0.43}, "work_function_eV": {"clean": 4.58, "with_it": 4.86}, "d_band_centre_of_the_bonded_atoms_when_clean_eV": -0.28, "largest_move_of_a_slab_atom_Å": 0.25, "wavenumbers_cm-1": "21 32 43 64 78 131 256 353 423", "poses_and_their_eV_above_it_on_the_structures_mesh": [["Si to 1 Mo and 1 Si", 0.0], ["Si to 1 Mo and 1 Si", 0.02], ["Si to 2 Si", 0.1]], "structure_Å": "Br1 0.00 0.00 2.68; Si2 1.29 -1.33 1.37; I3 3.07 -2.25 2.90; Mo(s) 1.70 -0.97 -1.11; Si(s) 0.18 -2.89 0.14"}, "run_times": ["a search for a fragment's poses with the learned potential PET-MAD (87 atoms): 326 s on 16 vCPUs (AMD EPYC).", "relaxations with a learned potential, and not DFT (87 atoms): 15 s on one shared H100.", "rev-vdW-DF2 relaxation of a slab, 6 runs (84 to 87 atoms): 23 to 117 s each on 16 vCPUs (AMD EPYC).", "rev-vdW-DF2 single point on a slab, with a search for lower electronic states, 3 runs (84 to 87 atoms): 16 to 449 s each on 16 vCPUs (AMD EPYC, Intel Xeon).", "r²SCAN+rVV10 single point on a slab, with a search for lower electronic states, 2 runs (84 to 87 atoms): 92 to 451 s each on 16 vCPUs (AMD EPYC, Intel Xeon).", "optB88-vdW single point on a slab, with a search for lower electronic states, 2 runs (84 to 87 atoms): 29 to 78 s each on 16 vCPUs (AMD EPYC, Intel Xeon).", "RPBE single point on a slab, with a search for lower electronic states, 2 runs (84 to 87 atoms): 41 to 43 s each on 16 vCPUs (AMD EPYC, Intel Xeon).", "rev-vdW-DF2 force constants of an adsorbate by finite differences in the DFT code (87 atoms): 138 s on 16 vCPUs (AMD EPYC)."]}